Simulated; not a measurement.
{"formula": "Ti3Ru2Au", "space_group": "P4/mmm", "property": "optical response and colour of a metal", "method": {"name": "r²SCAN", "program": "dft", "known_error": "In our tests on 21 metals, its reflectance near 633 nm missed the measured one by 4 percentage points in the median, but by 19 to 28 in copper, TiN and AuAl₂, and in an earlier test by 38 in VN."}, "notes": ["The spectrum is that of independent particles, without local fields or spin–orbit coupling. The free electrons' damping isn't calculated, but taken as 0.1 eV. The transitions between bands are smeared by 0.1 eV, and their lifetimes, which would smooth peaks and dips, are left out.", "A reflectance is a flat surface's at normal incidence, and the colour is that of its mirror reflection in daylight. They and ε are means over polarisations. The film is free-standing and has that mean ε, and the sunlight is AM1.5G. The sphere is far smaller than the wavelength, and a value for a range is a mean over photon energy. The dip is the lowest clear local minimum from 390 to 750 nm, and its place is only rough.", "The lowest plasmon is taken as the first energy at which ε₁ rises through zero with an ε₂ under 2, or under 5 if that zero is sharp. The strongest peak of energy loss can lie far higher. Over 8 eV ε₁ often grazes zero, so the plasmon can be many eV wide, and another zero could have counted. Its energy hasn't been tested against measurement."], "structure": {"cell": {"a": 3.054, "c": 9.851}, "sites": [["Ti", "1a", 0, 0, 0], ["Ti", "2g", 0, 0, 0.3114], ["Ru", "2h", 0.5, 0.5, 0.1576], ["Au", "1d", 0.5, 0.5, 0.5]], "relaxed_in": "r²SCAN", "starting_structure": "a calculated one from the Alexandria database"}, "values": {"unscreened_plasma_energy_of_free_electrons_eV": 4.11, "least_unscreened_plasma_energy_over_polarisations_eV": 3.47, "polarisation_of_plasmon_and_onset": "across c", "lowest_plasmon_eV": 11.44, "interband_onset_eV": null, "reflectance_percent": {"450 nm": 53, "550 nm": 52, "633 nm": 55, "650 nm": 55}, "permittivity_at_633_nm": {"ε1": 7.1, "ε2": 27}, "dip_in_reflectance": {"wavelength_nm": 510, "reflectance_percent": 51}, "interband_ε2": {"0.5 eV": 37, "0.75 eV": 32, "1 eV": 37, "1.25 eV": 31, "1.5 eV": 27, "2 eV": 27, "3 eV": 25, "5 eV": 12}, "colour_CIELAB": {"L*": 78, "a*": 3, "b*": -1, "C*": 3}, "sunlight_absorbed_by_an_opaque_piece_percent": 43, "daylight_through_a_10_nm_film_percent": 19, "width_of_hyperbolic_range_eV": 0.0, "absorption_of_a_small_sphere_in_water_um2_per_um3": {"400 to 700 nm": 9.4, "700 to 1350 nm": 4.3}, "mean_interband_ε2_from_800_to_2500_nm": 32}, "ground_state": {"method": "r²SCAN", "program": "dft", "energy_above_hull_meV_per_atom": 77, "magnetic_order": "none"}, "notes_on_the_results": {"notes": ["The free electrons' plasma energy is 4.11 eV (4.4 across c and 3.5 along c). The plasmon is given for light polarised across c, where the crystal conducts best. That polarisation's ε₁ first rises through zero at 0.77 eV, but with an ε₂ of 32 that is too damped to count as a plasmon. The lowest zero that is sharp, or has little loss, is the plasmon at 11.44 eV.", "Up to 8 eV, the mean ε₂ of the transitions between bands has a local peak of 27 at 2.9 eV. For light polarised across c, the ε₂ of the transitions between bands is already over 1 at 0.3 eV, the lowest energy that is looked at, so no onset is given. A clear window, in which it stays under 1 just above the plasmon, is looked for only where the plasmon lies under 5 eV.", "At 633 nm, depending on the polarisation, it reflects 57% across c and 52% along c, a contrast of 5 points.", "The absorption of a small sphere of it in water has no strong, clear peak between 0.5 and 5 eV, but rises to 41 μm² per μm³ by 5 eV. The sphere's plasmon needs ε₁ near −3.5 and a small ε₂.", "From 1.15 eV to 1.62 eV, ε₁ is negative for one polarisation and positive for another, and that is the widest of several such stretches. But to count as hyperbolic it has to be larger in size than ε₂ in both, and no such range is 0.05 eV wide. Within that stretch it comes nearest at 1.36 eV, where ε is 11 + 28i across c and −6.7 + 32i along c."]}, "run_times": {"this_property": ["r²SCAN single point with independent-particle optics (6 atoms, 588 k-points, 147-point k-mesh for the optics, 99 bands, k·p interpolation between the k-points): 49 s on 4 vCPUs (AMD EPYC)."]}}